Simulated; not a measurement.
{"formula": "C2H10Ce2F10N2", "space_group": "C2/c", "property": "effective masses", "method": {"name": "r²SCAN+rVV10 without spin–orbit coupling or phonons, as the bare bands' conductivity masses, averaged over each edge's carriers at 300 K", "program": "The DFT code and BoltzTraP2 26.3.1"}, "notes": ["The layers lie in the bc plane.", "A carrier's mass is the harmonic mean over directions.", "The distance to the next band is the least at one k-point, among the states within 0.1 eV of the edge.", "A density-of-states mass gives the effective density of states at 300 K, and can lie under the conductivity mass where a band isn't parabolic.", "Values are capped at 50 mₑ. A heavier mass is only rough, and the interpolation's noise can make it far too light.", "Coordinates of k are in the reciprocal axes of the conventional cell.", "The remaining notes are on the crystal's structure and ground state.", "The gap in r²SCAN+rVV10 is typically 20 to 30% too narrow, by our tests."], "caution": "Some of these results are doubtful; see the notes after them.", "values": {"electron_mass_mₑ": "over 50", "electron_masses_by_direction_mₑ": {"along b": 39, "along c": "over 50", "along a": "over 50"}, "electron_mass_within_layers_mₑ": 46, "electron_density_of_states_mass_mₑ": 39, "effective_density_of_conduction_states_at_300_K_per_cm3": 6.1e+21, "conduction_bottom_at": "near k = (0, 0, 0.22)", "distance_to_the_next_conduction_band_eV": 0.0, "hole_mass_mₑ": 15, "hole_masses_by_direction_mₑ": {"along b": 14, "at 3° from a": 14, "at 3° from the normal to the ab plane": 19}, "hole_mass_within_layers_mₑ": 16, "hole_density_of_states_mass_mₑ": 15, "effective_density_of_valence_states_at_300_K_per_cm3": 1.4e+21, "valence_top_at": "near k = (0, 0, 0.22)", "distance_to_the_next_valence_band_eV": 0.0}, "structure": {"cell": {"a": 15.71, "b": 7.046, "c": 8.674, "beta": 90.84}, "sites": [["N", "8f", 0.0449, 0.2456, 0.4878], ["H", "8f", -0.001, 0.3086, 0.4173], ["H", "8f", 0.0437, 0.1109, 0.8726], ["H", "8f", 0.0626, 0.0159, 0.6363], ["H", "8f", 0.0632, 0.3439, 0.5695], ["H", "8f", 0.0978, 0.2152, 0.4234], ["Ce", "8f", 0.2202, 0.4076, 0.1707], ["C", "8f", 0.012, 0.0715, 0.5615], ["F", "8f", 0.0805, 0.4279, 0.1709], ["F", "8f", 0.1692, 0.1138, 0.2924], ["F", "8f", 0.1752, 0.1798, 0.9997], ["F", "8f", 0.1795, 0.2729, 0.7068], ["F", "8f", 0.1975, 0.4515, 0.4299]], "relaxed_in": "r²SCAN+rVV10", "starting_structure": "a measured one from the Crystallography Open Database"}, "ground_state": {"method": "r²SCAN+rVV10", "program": "dft", "energy_above_hull_meV_per_atom": 97, "magnetic_order": "none"}, "notes_on_the_results": {"notes": ["Electrons, whose edge lies at a point near k = (0, 0, 0.22): 39.4 mₑ along b, 55 along c and over 3200 along a, with a harmonic mean of 69. Within the layers the mass runs from 39.4 mₑ along b to 55 along c, with a harmonic mean of 46.1, or 44.1 with the heavier counted as 50. Their density-of-states mass, with all bands and valleys, is 39.0 mₑ. At the edge's own wavevector, the next band lies 0.01 eV higher. Among the states within 0.1 eV of the edge, that vertical distance falls to zero.", "HSE06 puts the conduction bottom at Γ, so the electrons' masses may differ from these.", "HSE06 puts the valence top at Γ, so the holes' masses may differ from these.", "The conduction band may be cerium's 4f, which r²SCAN misplaces.", "A check of the slopes at some points suggests that the interpolation makes the electrons about 11% too heavy."], "on_the_method": {"known_error": "We have no test on bands as narrow as its electrons' and holes', whose masses depend strongly on the functional, and whose real carriers often hop as small polarons."}}, "run_times": {"this_property": ["r²SCAN+rVV10 single point with band energies, 6 runs (52 atoms, 24 k-points): from 9 s (bands at 2 k-points) to 64 s (bands at 320 k-points) on 16 vCPUs (AMD EPYC), summing to 3.6 min.", "BoltzTraP2, band interpolation and Boltzmann transport (52 atoms, 42 bands, 284 irreducible k-points): 15 s on 4 vCPUs (AMD EPYC).", "Together these used 59 vCPU-minutes."]}}